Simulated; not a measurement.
{"formula": "Rb2AsI5", "space_group": "I4mm", "property": "refractive index and optical absorption", "method": {"name": "r²SCAN+rVV10 by independent particles, moved to HSE06's gap, without excitons, local fields, phonons or spin–orbit coupling", "program": "dft", "known_error": "In our tests on 54 crystals with direct gaps over 1.2 eV, it missed the refractive index measured below the gap by 3% on average, while Abbe numbers were about a quarter too high, and absorption near the edge was often only half the measured."}, "notes": ["The onsets share the error of HSE06's gap. In our tests on 150 semiconductors to which it gave 1 to 4 eV, HSE06 missed the measured gap by 0.3 eV on average, and was up to about 1 eV too narrow in ionic ones.", "Coordinates of k are in the reciprocal axes of the conventional cell.", "The remaining notes are on the crystal's structure and ground state.", "The gap of a halide in r²SCAN+rVV10 is typically 25 to 35% too narrow, by our tests.", "With spin–orbit coupling a gap in r²SCAN+rVV10 is usually too narrow, so it needn't be nearer the real one than the gap without."], "caution": "Some of these results are doubtful; see the notes after them.", "values": {"refractive_index_at_long_wavelengths": 2.19, "electronic_permittivity": 4.81, "refractive_index_at_589_nm": 2.44, "refractive_index_at_589_nm_by_polarisation": {"across c": 2.6, "along c": 2.09}, "birefringence_at_long_wavelengths": 0.32, "birefringence_at_589_nm": 0.501, "abbe_number": 4.4, "onset_of_direct_absorption_at_1_per_μm_eV": 2.77, "onset_above_band_gap_eV": 0.16, "onset_of_direct_absorption_at_10_per_μm_eV": 2.84, "direct_absorption_at_589_nm_per_μm": 0, "efficiency_of_an_ideal_solar_cell_0.5_μm_thick_by_direct_absorption_percent": 7.0}, "structure": {"cell": {"a": 8.454, "c": 9.993}, "sites": [["Rb", "4b", 0, 0.5, 0], ["As", "2a", 0, 0, 0.2319], ["I", "2a", 0, 0, 0.9761], ["I", "8c", 0.2401, 0.2401, 0.2507]], "relaxed_in": "r²SCAN+rVV10", "starting_structure": "a calculated one from the Alexandria database"}, "ground_state": {"method": "r²SCAN+rVV10", "program": "dft", "energy_above_hull_meV_per_atom": 41, "magnetic_order": "none"}, "notes_on_the_results": {"notes": ["Every transition is moved up by 0.51 eV, which makes the least direct gap 2.77 eV, as in HSE06. The band gap in HSE06 is 2.61 eV, and without phonons nothing is absorbed between the two.", "The transition across r²SCAN+rVV10's least direct gap, at the zone-boundary point k = (0.5, 0, 0.5), is allowed: its Kane energy 2|p|²/m is 1.66 eV, as a mean over polarisations (2.4 across c and 0.23 along c). Another strong transition lies only 0.11 eV higher, and isn't counted.", "The polarisations' onsets lie close together: their spread, from where one reaches 1 per μm to where all do, is 0.02 eV.", "Up to 10 eV, the mean ε₂, smoothed by 0.1 eV, has peaks of 6.4 at 3.1 eV, 9.5 at 3.9 eV and 6.6 at 7.6 eV.", "Sunlight (AM1.5G) offers 4.9 mA/cm² above the band gap of 2.61 eV, of which a film 500 nm thick on a mirror, with no reflection at its front, absorbs 3.3 by direct transitions. With only the radiative loss of a perfect absorber with that gap, a film's efficiency would be 7.0%.", "Spin–orbit coupling, which is left out, narrows the least direct gap by 0.20 eV, and may move the onsets by as much. The Abbe number would be lower, with the edge so near to blue light."]}, "run_times": {"this_property": ["HSE06 single point with band energies (8 atoms, 3×3×3 k-mesh, bands at 5 k-points): 24 s on 16 vCPUs (AMD EPYC).", "r²SCAN+rVV10 single point with independent-particle optics (8 atoms, 75 k-points, 118 bands, k·p interpolation between the k-points): 42 s on 4 vCPUs (AMD EPYC).", "r²SCAN+rVV10 single point with independent-particle optics (8 atoms, 75 k-points, 1 k-point for the optics, 19 empty bands): 22 s on 4 vCPUs (AMD EPYC).", "Together these used 11 vCPU-minutes."]}}